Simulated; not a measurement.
{"formula": "Mn3NiIr12", "space_group": "P4/mmm", "property": "electric field gradients and quadrupole couplings", "method": {"name": "r²SCAN", "program": "our DFT code", "known_error": "These runs use our DFT code's usual PAW data, as the ground state did."}, "notes": ["The gradients are for atoms at rest. Vzz is the tensor's principal value of largest size. A coupling is the size of eQVzz/h, for the isotope's tabulated quadrupole moment Q (Stone, IAEA, INDC(NDS)-0833, 2021). A site's number counts its element's sites in the structure's order.", "Spin–orbit coupling is left out, which can move the gradients at and beside Ir. In our tests it moved some heavy elements' by next to nothing, and Bi's in Bi₂Se₃ by over half.", "The gradients are those of the magnetic state, whose order, uneven filling of the orbitals or slight distortion can give a site a gradient or an asymmetry that the structure's symmetry forbids. Where it makes a site's atoms differ, the largest is given. An NQR line leaves out the hyperfine field of that order, which would split it.", "The remaining notes are on the crystal's structure and ground state.", "r²SCAN can give a metal moments that are too large, or that the real one lacks, and can choose the wrong order."], "caution": "Some of these results are doubtful; see the notes after them.", "structure": {"cell": {"a": 3.808, "c": 15.252}, "sites": [["Mn", "1a", 0, 0, 0], ["Mn", "2g", 0, 0, 0.2529], ["Ni", "1b", 0, 0, 0.5], ["Ir", "1c", 0.5, 0.5, 0], ["Ir", "1d", 0.5, 0.5, 0.5], ["Ir", "2h", 0.5, 0.5, 0.2506], ["Ir", "4i", 0, 0.5, 0.1259], ["Ir", "4i", 0, 0.5, 0.3765]], "relaxed_in": "r²SCAN", "starting_structure": "a calculated one from the Alexandria database"}, "values": {"sites": {"Mn1": {"Vzz_1e21_V_per_m2": -1.43, "asymmetry": 0.0, "isotope": "55Mn", "quadrupole_coupling_size_MHz": 11.4, "highest_NQR_line_MHz": 3.41}, "Mn2": {"Vzz_1e21_V_per_m2": -1.11, "asymmetry": 0.0, "isotope": "55Mn", "quadrupole_coupling_size_MHz": 8.86, "highest_NQR_line_MHz": 2.66}, "Ni": {"Vzz_1e21_V_per_m2": 0.87, "asymmetry": 0.0, "isotope": "61Ni", "quadrupole_coupling_size_MHz": 3.41, "highest_NQR_line_MHz": 1.7}, "Ir1": {"Vzz_1e21_V_per_m2": -5.73, "asymmetry": 0.0, "Vzz_axis": "along c", "isotope": "191Ir", "quadrupole_coupling_size_MHz": 113, "highest_NQR_line_MHz": 56.5}, "Ir2": {"Vzz_1e21_V_per_m2": -8.27, "asymmetry": 0.0, "Vzz_axis": "along c", "isotope": "191Ir", "quadrupole_coupling_size_MHz": 163, "highest_NQR_line_MHz": 81.6}, "Ir3": {"Vzz_1e21_V_per_m2": -7.96, "asymmetry": 0.0, "Vzz_axis": "along c", "isotope": "191Ir", "quadrupole_coupling_size_MHz": 157, "highest_NQR_line_MHz": 78.5}, "Ir4": {"Vzz_1e21_V_per_m2": -2.52, "asymmetry": 0.38, "Vzz_axis": "at right angles to c", "isotope": "191Ir", "quadrupole_coupling_size_MHz": 49.6, "highest_NQR_line_MHz": 25.4}, "Ir5": {"Vzz_1e21_V_per_m2": -7.85, "asymmetry": 0.14, "Vzz_axis": "at right angles to c", "isotope": "191Ir", "quadrupole_coupling_size_MHz": 155, "highest_NQR_line_MHz": 77.6}}}, "ground_state": {"method": "r²SCAN", "program": "our DFT code", "energy_above_hull_meV_per_atom": 43, "magnetic_order": "ferrimagnetic"}, "notes_on_the_results": {"notes": ["At Ir4, a coarser mesh of k-points changes the gradient by 7%.", "By Löwdin's projections in our DFT code, Ir2's d orbitals hold 7.91 electrons, and dxy + dx²−y² − (dxz + dyz)/2 − dz² is +0.07, with z along the axis of Vzz; Ir3's d orbitals hold 7.94 electrons, and dxy + dx²−y² − (dxz + dyz)/2 − dz² is +0.08, with z along the axis of Vzz; Ir5's d orbitals hold 7.93 electrons, and dxy + dx²−y² − (dxz + dyz)/2 − dz² is +0.07, with z along the axis of Vzz. These counts move charge from anions to cations, so they compare only between sites with like neighbours, and to about 0.03 electron. A positive imbalance makes Vzz more positive, but uneven p orbitals, which aren't counted, often outweigh it.", "The gradient at Ir1, Ir2, Ir3, Ir4 and Ir5 is less sure than the known error says.", "The gradient at Ni is less sure than the known error says. In our repeats of gradients over 0.3 × 10²¹ V/m² that passed our other checks, our DFT code's and VASP's sizes differed by over a quarter at 17 of 48 sites of Ni, against 4% of the sites of most other elements.", "At Mn1, Mn2 and Ni, a coarser mesh of k-points may change the gradient by up to a quarter, or by 0.04 × 10²¹ V/m² where it is small."]}, "run_times": {"this_property": ["Our DFT code, r²SCAN single point with electric field gradients (16 atoms, 864 k-points, spin-polarised): 2.0 min on 16 vCPUs (Intel Xeon).", "Our DFT code, r²SCAN single point with electric field gradients on a coarser k-mesh as a check (16 atoms, 392 k-points, spin-polarised): 3.7 min on 4 vCPUs (Intel Xeon).", "Our DFT code, r²SCAN single point (16 atoms, 972 k-points, spin-polarised): 91 s on 16 vCPUs (AMD EPYC).", "Together these used 72 vCPU-minutes."]}}